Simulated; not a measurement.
{"formula": "ZnFe3O(PO4)3", "space_group": "P2_1/m", "property": "effective masses", "method": {"name": "r²SCAN+U without spin–orbit coupling or phonons, as the bare bands' conductivity masses, averaged over each edge's carriers at 300 K", "program": "The DFT code and BoltzTraP2 26.3.1"}, "notes": ["A carrier's mass is the harmonic mean over directions.", "The distance to the next band is the least at one k-point, among the states within 0.1 eV of the edge.", "A density-of-states mass is that of one band with both spins which would hold as many carriers.", "The moments are held in their order, which a real crystal may have lost at 300 K. Another order, even of nearly the same energy, can halve or double a heavy mass.", "Values are capped at 50 mₑ. A heavier mass is only rough, and the interpolation's noise can make it far too light.", "These masses can depend strongly on the U, and with the same U two codes differed by a quarter in one of our tests. Real carriers in such a crystal may hop as small polarons, which are left out.", "Coordinates of k are in the reciprocal axes of the conventional cell.", "The remaining notes are on the crystal's structure and ground state.", "In our tests on oxides, the gap in r²SCAN with a U missed measured ones by 0.5 eV on average, and was about as often too wide as too narrow.", "r²SCAN+U can choose the wrong magnetic order, or give one to a crystal that really has none."], "caution": "Some of these results are doubtful; see the notes after them.", "values": {"electron_mass_mₑ": 12, "electron_masses_by_direction_mₑ": {"along b": 4.2, "along c": "over 50", "normal to the bc plane": "over 50"}, "electron_density_of_states_mass_mₑ": 12, "effective_density_of_conduction_states_at_300_K_per_cm3": 1e+21, "conduction_bottom_at": "zone-boundary point k = (0.5, 0.5, 0)", "distance_to_the_next_conduction_band_of_its_spin_eV": 0.0, "distance_to_the_conduction_bottom_of_the_other_spin_eV": 0.42, "hole_mass_mₑ": 4.5, "hole_masses_by_direction_mₑ": {"along b": 1.5, "at 15° from a": "over 50", "at 15° from the normal to the ab plane": "over 50"}, "hole_density_of_states_mass_mₑ": 4.8, "effective_density_of_valence_states_at_300_K_per_cm3": 2.7e+20, "valence_top_at": "zone-boundary point k = (0.5, 0, −0.5)", "distance_to_the_next_valence_band_of_its_spin_eV": 0.31, "distance_to_the_valence_top_of_the_other_spin_eV": 0.11}, "structure": {"cell": {"a": 7.602, "b": 6.325, "c": 9.855, "beta": 102.44}, "sites": [["Zn", "2e", 0.3729, 0.25, 0.7983], ["Fe", "2a", 0, 0, 0], ["Fe", "2e", 0.3465, 0.25, 0.2223], ["Fe", "2e", 0.7875, 0.25, 0.4149], ["P", "2e", 0.2198, 0.25, 0.5105], ["P", "2e", 0.6741, 0.25, 0.0906], ["P", "2e", 0.7361, 0.25, 0.7461], ["O", "2e", 0.0338, 0.25, 0.4133], ["O", "2e", 0.1236, 0.25, 0.1033], ["O", "2e", 0.3607, 0.25, 0.4223], ["O", "2e", 0.4905, 0.25, -0.0082], ["O", "2e", 0.6172, 0.25, 0.235], ["O", "2e", 0.7865, 0.25, 0.6051], ["O", "2e", 0.9123, 0.25, 0.8604], ["O", "4f", 0.2139, 0.5491, 0.9133], ["O", "4f", 0.247, 0.0634, 0.6153], ["O", "4f", 0.3809, 0.5608, 0.2333]], "relaxed_in": "r²SCAN+U (U = 2.5 eV on Fe)", "starting_structure": "a calculated one from the Materials Project"}, "ground_state": {"method": "r²SCAN+U", "program": "dft", "energy_above_hull_meV_per_atom": 40, "magnetic_order": "ferrimagnetic"}, "notes_on_the_results": {"notes": ["Electrons, whose edge lies at the zone-boundary point k = (0.5, 0.5, 0): 4.16 mₑ along b, 89 along c and 140 normal to the bc plane, with a harmonic mean of 11.6. Their density-of-states mass, that of one band with both spins which would hold as many carriers as all their valleys do, is 11.9 mₑ. Two bands of one spin meet at the edge, to within 5 meV. The other spin's edge lies about 0.42 eV higher.", "Holes, whose edge lies at the zone-boundary point k = (0.5, 0, −0.5): 1.54 mₑ along b, 130 at 15° from a and 190 at 15° from the normal to the ab plane, with a harmonic mean of 4.52. Their density-of-states mass, that of one band with both spins which would hold as many carriers as all their valleys do, is 4.84 mₑ. At the edge's own wavevector, the next band of its spin lies 0.41 eV lower. Among the states within 0.1 eV of the edge, that vertical distance falls to about 0.31 eV. The other spin's edge lies about 0.11 eV lower.", "HSE06 puts the conduction bottom at zone-boundary point k = (0, 0, 0.5), so the electrons' masses may differ from these."], "on_the_method": {"known_error": "We have no test on magnets or on bands as narrow as its electrons' and holes', whose masses depend strongly on the functional and the U, and whose real carriers often hop as small polarons."}}, "run_times": {"this_property": ["r²SCAN+U single point with band energies, 8 runs (40 atoms, 96 k-points, spin-polarised): from 1.7 min to 4.2 min (both of those: bands at 160 k-points) on 16 vCPUs, summing to 24 min.", "BoltzTraP2, band interpolation and Boltzmann transport (40 atoms, 23 bands, 642 irreducible k-points): 21 s on 4 vCPUs (AMD EPYC).", "Together these used 6.5 vCPU-hours."]}}